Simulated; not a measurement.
{"formula": "La5Pd2Al3", "space_group": "Cmcm", "property": "relaxed structure and formation energy", "method": {"name": "r²SCAN", "program": "dft", "known_error": "On alloys and other crystals with few anions or none in our tests, it missed measured formation enthalpies by 0.05 eV per atom and volumes by 1.5% on average. Its competing phases and elements may have used any of our builds. Put on one zero, their energies agreed within 0.13 meV per atom in nine of ten, but about one magnetic run in fifty ended in another state."}, "notes": ["A learned potential took the relaxation's first steps, and DFT finished it. No distortion of lower symmetry was looked for, except any that an order of spins or orbitals brings, so the crystal may be unstable against one.", "The hull is built from a list of measured and predicted phases of these elements, in the same method. Most of those were relaxed by a learned potential and then loosely by DFT, which in a few left the potential's cell as it was.", "In our tests the cohesive energies of 22 transition metals missed by 0.4 eV per atom on average, and a compound carries its elements' errors in proportion.", "The states at the Fermi level are averaged over about 0.1 eV.", "A label such as La1 counts that element's sites, in the structure's order.", "The formation energy is relative to double hcp La, fcc Pd (ferromagnetic in r²SCAN, unlike the real metal; the moments lower that metal by about 10 meV per Pd atom) and fcc Al.", "Our list of phases has no other structure of this formula, so none was compared."], "values": {"formation_energy_eV_per_atom": -0.588, "energy_above_hull_meV_per_atom": 29, "cohesive_energy_eV_per_atom": 4.45, "band_gap_eV": 0.0, "states_at_fermi_level_per_eV_per_atom": 0.76, "unenhanced_sommerfeld_coefficient_mJ_per_K2_per_mol_of_atoms": 1.78, "density_g_per_cm3": 6.03, "volume_Å3_per_atom": 27.22, "magnetic_order": "none", "dimensions_of_bonding": 3, "is_polar": false, "nearest_neighbours_Å": {"Pd–Al": 2.53, "La–Pd": 2.88, "La–Al": 3.17}, "neighbours": {"La1": "4 Pd (2 at 2.88 and 2 at 3.35 Å, the nearest two 86° apart), 6 Al (1 at 3.44, 4 at 3.52 and 1 at 3.68 Å) and 8 La (2 at 4.03, 2 at 4.24 and 4 at 4.25 Å)", "La2": "2 Pd at 3.04 Å, 5 Al (1 at 3.17, 2 at 3.33 and 2 at 3.57 Å) and 5 La (2 at 3.43, 1 at 3.79 and 2 at 3.87 Å)", "La3": "5 Al (2 at 3.30, 1 at 3.31 and 2 at 3.76 Å), 8 La at 3.43 to 4.24 Å and 2 Pd at 3.71 Å", "Pd": "3 Al (1 at 2.53 and 2 at 2.60 Å), 4 La (1 at 2.88, 2 at 3.04 and 1 at 3.35 Å) and 1 Pd at 2.89 Å", "Al1": "2 Pd at 2.53 Å (102° apart) and 7 La (2 at 3.31, 4 at 3.33 and 1 at 3.44 Å)", "Al2": "2 Pd at 2.60 Å (67° apart) and 9 La at 3.17 to 3.76 Å"}, "lowest_mixture_of_other_formulas": [{"formula": "LaAl", "space_group": "Cmcm", "share_of_atoms": 0.6, "formation_energy_eV_per_atom": -0.466, "structure_is_from": "the Materials Project"}, {"formula": "LaPd", "space_group": "Cmcm", "share_of_atoms": 0.4, "formation_energy_eV_per_atom": -0.844, "structure_is_from": "the Materials Project"}], "energy_above_that_mixture_meV_per_atom": 29}, "structure": {"cell": {"a": 14.471, "b": 7.115, "c": 10.576}, "sites": [["La", "4c", 0, 0.1157, 0.25], ["La", "8e", 0.369, 0, 0], ["La", "8g", 0.2152, 0.7552, 0.25], ["Pd", "8f", 0, 0.1792, 0.5639], ["Al", "4c", 0, 0.5985, 0.25], ["Al", "8e", 0.1498, 0, 0]], "relaxed_in": "r²SCAN", "before_relaxation": {"source": "a calculated one from the Open Quantum Materials Database", "space_group": "Cmcm", "cell": {"a": 14.409, "b": 7.091, "c": 10.5}, "sites": [["La", "4c", 0, 0.1218, 0.25], ["La", "8e", 0.369, 0, 0], ["La", "8g", 0.2164, 0.7545, 0.25], ["Pd", "8f", 0, 0.1802, 0.5634], ["Al", "4c", 0, 0.5947, 0.25], ["Al", "8e", 0.1511, 0, 0]]}}, "notes_on_the_results": {"notes": ["The relaxed crystal is itself among the listed phases, one built by analogy with a form of La₅Ni₂Al₃.", "No lower state came from starting with parallel or opposed spins."]}, "run_times": {"relaxation_and_ground_state": ["The learned potential PET-MAD, first guess at the structure, which DFT may not use (20 atoms): 14 s on 4 vCPUs (AMD EPYC).", "r²SCAN single point, 2 runs (20 atoms): 34 s (72 k-points, light settings) and 75 s (24 k-points, spin-polarised) on 4 vCPUs (Intel Xeon).", "r²SCAN single point, 18 runs: from 11 s (20 atoms, 72 k-points, spin-polarised, light settings) to 2.0 min (40 atoms, 54 k-points, spin-polarised, light settings) on 16 vCPUs, summing to 10 min.", "r²SCAN relaxation (20 atoms, 108 k-points, 6 steps): 19 s on 16 vCPUs (AMD EPYC).", "r²SCAN single point with band energies (20 atoms, 108 k-points, bands at 106 k-points): 29 s on 16 vCPUs (AMD EPYC).", "Together these used 3.0 vCPU-hours."]}}